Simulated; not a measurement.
{"formula": "C5H4CuNS", "space_group": "C2/c", "property": "effective masses", "method": {"name": "r²SCAN+rVV10 without spin–orbit coupling or phonons, as the bare bands' conductivity masses, averaged over each edge's carriers at 300 K", "program": "The DFT code and BoltzTraP2 26.3.1"}, "notes": ["A carrier's mass is the harmonic mean over directions.", "The distance to the next band is the least at one k-point, among the states within 0.1 eV of the edge.", "A density-of-states mass gives the effective density of states at 300 K, and can lie under the conductivity mass where a band isn't parabolic.", "Coordinates of k are in the reciprocal axes of the conventional cell.", "The remaining notes are on the crystal's structure and ground state.", "r²SCAN+rVV10 puts Cu's and Ag's filled d levels too high, so such a compound's gap is typically 0.6 to 1.1 eV too narrow, and can close."], "caution": "Some of these results are doubtful; see the notes after them.", "structure": {"cell": {"a": 18.068, "b": 10.522, "c": 11.233, "beta": 129.39}, "sites": [["N", "4e", 0, 0.0908, 0.25], ["N", "8f", 0.1635, 0.3229, 0.6824], ["H", "8f", 0.0501, 0.1554, 0.982], ["H", "8f", 0.0509, 0.0792, 0.4744], ["H", "8f", 0.174, 0.3874, 0.051], ["H", "8f", 0.1659, 0.4133, 0.5214], ["H", "8f", 0.1809, 0.1801, 0.3876], ["H", "8f", 0.1761, 0.2223, 0.8521], ["Cu", "4e", 0, 0.2776, 0.25], ["Cu", "8f", 0.0434, 0.4138, 0.6106], ["C", "4e", 0, 0.8222, 0.25], ["C", "8f", 0.0277, 0.0237, 0.3745], ["C", "8f", 0.0277, 0.1072, 0.8788], ["C", "8f", 0.1654, 0.2968, 0.2146], ["C", "8f", 0.2079, 0.323, 0.1475], ["C", "8f", 0.2109, 0.2063, 0.3328], ["C", "8f", 0.2043, 0.3478, 0.618], ["C", "8f", 0.209, 0.2392, 0.7996], ["S", "4e", 0, 0.657, 0.25], ["S", "8f", 0.0603, 0.372, 0.1549]], "relaxed_in": "r²SCAN+rVV10", "starting_structure": "a measured one from the Crystallography Open Database"}, "values": {"electron_mass_mₑ": 10, "electron_masses_by_direction_mₑ": {"along b": 8.6, "at 9° from the normal to the bc plane": 8.9, "at 9° from c": 16}, "electron_density_of_states_mass_mₑ": 14, "effective_density_of_conduction_states_at_300_K_per_cm3": 1.3e+21, "conduction_bottom_at": "near k = (0.12, 0.61, 0.02)", "distance_to_the_next_conduction_band_eV": 0.0, "hole_mass_mₑ": 3.5, "hole_masses_by_direction_mₑ": {"at 5° from [10−1]": 2.7, "along b": 4.1, "at 24° from the normal to the ab plane": 4.2}, "hole_density_of_states_mass_mₑ": 2.8, "effective_density_of_valence_states_at_300_K_per_cm3": 1.2e+20, "valence_top_at": "Γ", "distance_to_the_next_valence_band_eV": 0.06}, "ground_state": {"method": "r²SCAN+rVV10", "program": "dft", "energy_above_hull_meV_per_atom": 215, "magnetic_order": "none"}, "notes_on_the_results": {"notes": ["The remaining notes are on the crystal's structure and ground state.", "Its volume ends 5% smaller than in the measured structure from which it began."], "on_the_method": {"known_error": "We have no test on bands as narrow as its electrons' and holes', whose masses depend strongly on the functional, and whose real carriers often hop as small polarons."}}, "run_times": {"this_property": ["r²SCAN+rVV10 single point with band energies, 7 runs (72 atoms, 16 k-points): from 11 s (bands at 1 k-point) to 2.8 min (bands at 320 k-points) on 16 vCPUs (AMD EPYC), summing to 8.9 min.", "BoltzTraP2, band interpolation and Boltzmann transport (72 atoms, 14 bands, 419 irreducible k-points): 14 s on 4 vCPUs (AMD EPYC).", "Together these used 2.4 vCPU-hours."]}}